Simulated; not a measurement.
{"formula": "VGa2Al8", "space_group": "C2/m", "property": "Bader charges", "method": {"name": "r²SCAN, with Bader's analysis of the density", "program": "our DFT code", "known_error": "In our tests on over 100 crystals, our DFT code's and VASP's mean charges of an element differed by 0.01 e in the median, and by about 0.3 e at most, in perchlorates, where our DFT code's match a calculation with all the electrons."}, "notes": ["Sites are numbered by element in the order of the structure's list, and are given only where an element's atoms differ by 0.05 e or more.", "A Bader charge is not an oxidation state: in a salt it's usually smaller, and in an alloy it also counts how the atoms share the space.", "Our own script averages the atoms' charges, and gives any maximum of the density on a bond between two like atoms of a non-metal or metalloid to those atoms.", "Electrons between the atoms, as in an electride, count as an atom's unless the density has a maximum there.", "The remaining notes are on the crystal's structure and ground state.", "r²SCAN can give a metal moments that are too large, or that the real one lacks, and can choose the wrong order."], "values": {"mean_charges_e": {"V": 0.31, "Ga": -0.85, "Al": 0.17}, "charges_of_unlike_sites_e": {"Al1": 0.17, "Al2": 0.07, "Al3": 0.24, "Al4": 0.21}, "mean_basin_volumes_Å3": {"V": 13.8, "Ga": 19.8, "Al": 14.9}}, "structure": {"cell": {"a": 14.289, "b": 3.868, "c": 6.425, "beta": 103.03}, "sites": [["V", "2a", 0, 0, 0], ["Ga", "4i", 0.2833, 0, 0.384], ["Al", "4i", 0.0903, 0, 0.4278], ["Al", "4i", 0.1782, 0, 0.895], ["Al", "4i", 0.3654, 0, 0.8389], ["Al", "4i", 0.4584, 0, 0.2753]], "relaxed_in": "r²SCAN", "starting_structure": "a calculated one from the Alexandria database"}, "ground_state": {"method": "r²SCAN", "program": "our DFT code", "energy_above_hull_meV_per_atom": 68, "magnetic_order": "antiferromagnetic"}, "run_times": {"this_property": ["Our DFT code, r²SCAN single point with Bader charges (22 atoms, 280 k-points, spin-polarised): 2.6 min on 16 vCPUs (AMD EPYC)."]}}